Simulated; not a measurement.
{"formula": "SrWO4", "space_group": "Cmc2_1", "property": "electric field gradients and quadrupole couplings", "method": {"name": "r²SCAN", "program": "dft", "known_error": "In our tests on 74 crystals, 83 quadrupole couplings of various elements lay typically 10% from the measured ones, and within 25% four times in five, though small ones can be far off."}, "notes": ["The gradients are for atoms at rest. Vzz is the tensor's principal value of largest size. A coupling is the size of eQVzz/h, for the isotope's tabulated quadrupole moment Q (Stone, IAEA, INDC(NDS)-0833, 2021). A site's number counts its element's sites in the structure's order.", "Spin–orbit coupling is left out, which can move the gradients at and beside W. In our tests it moved some heavy elements' by next to nothing, and Bi's in Bi₂Se₃ by over half.", "We haven't compared a gradient at W with measurement, so the known error doesn't cover it.", "The remaining notes are on the crystal's structure and ground state.", "The gap in r²SCAN is typically 20 to 30% too narrow, by our tests."], "structure": {"cell": {"a": 3.872, "b": 14.519, "c": 5.753}, "sites": [["Sr", "4a", 0, 0.1593, 0], ["W", "4a", 0, 0.4103, 0.0429], ["O", "4a", 0, 0.0807, 0.5721], ["O", "4a", 0, 0.3069, 0.2346], ["O", "4a", 0, 0.343, 0.7848], ["O", "4a", 0, 0.4747, 0.3837]], "relaxed_in": "r²SCAN", "starting_structure": "a calculated one from the Alexandria database"}, "values": {"sites": {"Sr": {"Vzz_1e21_V_per_m2": 8.05, "asymmetry": 0.32, "isotope": "87Sr", "quadrupole_coupling_size_MHz": 59.3, "highest_NQR_line_MHz": 9.81}, "W": {"Vzz_1e21_V_per_m2": -39.2, "asymmetry": 0.03}, "O1": {"Vzz_1e21_V_per_m2": 5.75, "asymmetry": 0.4, "Vzz_axis": "along a (towards a neighbouring W)", "isotope": "17O", "quadrupole_coupling_size_MHz": 3.56, "highest_NQR_line_MHz": 1.04}, "O2": {"Vzz_1e21_V_per_m2": 2.15, "asymmetry": 0.78, "Vzz_axis": "along a", "isotope": "17O", "quadrupole_coupling_size_MHz": 1.33, "highest_NQR_line_MHz": 0.366}, "O3": {"Vzz_1e21_V_per_m2": 2.54, "asymmetry": 0.6, "Vzz_axis": "along a", "isotope": "17O", "quadrupole_coupling_size_MHz": 1.57, "highest_NQR_line_MHz": 0.444}, "O4": {"Vzz_1e21_V_per_m2": 3.65, "asymmetry": 0.58, "Vzz_axis": "at 42° to its shortest bond (to W)", "isotope": "17O", "quadrupole_coupling_size_MHz": 2.26, "highest_NQR_line_MHz": 0.64}}}, "measured": ["Measured on SrWO4 (I41/a): quadrupole coupling 22.4 MHz (for Sr, for ⁸⁷Sr, by nuclear magnetic resonance, on a powder)."], "ground_state": {"method": "r²SCAN", "program": "dft", "energy_above_hull_meV_per_atom": 99, "magnetic_order": "none"}, "notes_on_the_results": {"notes": ["By Löwdin's projections, O1's p orbital along the axis of Vzz holds 1.56 electrons, and the two across it 1.69 each on average; O3's p orbital along the axis of Vzz holds 1.57 electrons, and the two across it 1.61 each on average; O4's p orbital along the axis of Vzz holds 1.61 electrons, and the two across it 1.68 each on average. These counts move charge from anions to cations, so they compare only between sites with like neighbours, and to about 0.03 electron. In our tests an imbalance of under 0.2 electron followed the gradient poorly.", "The remaining notes are on the crystal's structure and ground state.", "The crystal lies 99 meV per atom above another structure of this formula, one from the Materials Project in space group I4_1/a."]}, "run_times": {"this_property": ["r²SCAN single point with electric field gradients (12 atoms, 240 k-points): 22 s on 4 vCPUs (AMD EPYC).", "r²SCAN single point (12 atoms, 240 k-points): 31 s on 4 vCPUs (AMD EPYC).", "Together these used 3.5 vCPU-minutes."]}}